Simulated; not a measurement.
{"material": "amorphous SiO₂/largely crystalline HfO₂ with an oxide layer of 50% Dy and 50% Pa", "family": "dipole layers between amorphous silica and largely crystalline hafnia", "design": {"dopant": "Dy", "codopant": "Pa", "share": 50}, "added_cations_1e14_per_cm2": {"Dy": 3.63, "Pa": 3.63}, "method": "Learned potentials made this structure. NEP89 quenched the two films, and PET-MAD relaxed them, and then, with every mass set to 25 u, melted the middle of the stack at 5000 K, held it at 3200 K for 4.5 ps, cooled it to 1400 K in 9 ps and then to 100 K, and relaxed it. r²SCAN in our DFT code at 500 eV (PAW, Γ point, dipole correction) then relaxed it for up to 12 steps, towards 0.12 eV/Å. Atoms tagged 0 stayed where the potentials put them, and those tagged 2 moved as one body. The undoped stacks' and crystalline oxides' values were calculated beforehand in our DFT code, with the same PAW files. A threshold shift is the vacuum step of a blank, which is the same stack with a layer of HfO₂, less this stack's. The learned potential is poor for open 4f shells, so it melted Y in place of Dy, and only the DFT relaxation tells the two apart. There Dy is trivalent, with its 4f electrons held in the core, so their levels are left out of the gap.", "check_against_measurements": "This method missed its check: for six elements, differences between mean shifts were 0.32 V off, where 0.25 was allowed and predicting no change gives 0.44. That supports a large change's direction, and not its size. The other quantities are unchecked. Measured with Dy alone, in other stacks: about −0.25 V from a 1 nm cap, of which an unknown share reached the interface (Van Elshocht et al., Journal of Vacuum Science and Technology B 27, 209, 2009). No measured shift was compared for Pa.", "limits": "There is no silicon channel, gate metal or fixed charge, and the layer was put at the interface by hand. The potentials have no explicit long-range electrostatics. PET-MAD's energies favour large dipoles more than r²SCAN's do, so it probably exaggerates differences between layers. The slab's free faces can set its gap. The melt's height is fixed by an assumed volume for each oxide, which the added thickness mostly repeats.", "note": "This is one small glass. Its step scatters from glass to glass by 0.6 to 1.2 V, depending on the layer, so only the mean of many is a prediction. A state's shares are as our DFT code divides it among the atoms, and another division would give other shares.", "caution": "Some of these results are doubtful; see the notes after them.", "zero_of_the_shifts": "The blank only adds HfO₂ to HfO₂, which should shift nothing, yet its vacuum step lies 0.26 ± 0.05 V from that of the stack with no layer, for an unknown cause. So the zero of these shifts is unsure by about that much, and those from the blank were mostly more negative than the measured ones. This layer's mean shift is negative from the blank and positive from the stack with no layer, so the calculation doesn't show which way it moves a threshold.", "threshold_shift_of_all_cells_V": {"mean": -0.192, "standard_error": 0.068, "cells": 128, "mean_from_the_stack_with_no_layer": 0.073}, "r2SCAN": {"vacuum_step_hafnia_less_silica_eV": -2.006, "slab_gap_eV": 2.286, "highest_filled_state_shares": {"O": 0.95, "Si": 0.03, "Hf": 0.0, "Pa": 0.0, "Dy": 0.01}, "lowest_empty_state_shares": {"O": 0.18, "Si": 0.0, "Hf": 0.02, "Pa": 0.8, "Dy": 0.0}, "threshold_shift_V": 0.71, "largest_force_left_eV_per_angstrom": 2.673, "dopants": {"Dy": {"effective_coordination_number": 5.15, "oxygen_bond_angstrom": 2.236, "share_of_its_oxygens_on_Si": 0.21, "share_of_its_oxygens_on_Hf": 0.68}, "Pa": {"effective_coordination_number": 6.27, "oxygen_bond_angstrom": 2.222, "share_of_its_oxygens_on_Si": 0.26, "share_of_its_oxygens_on_Hf": 0.78}}, "Si_O_Si_bridges": 43, "oxygens_on_one_Si": 10, "O_O_bonds": 0}, "structure_from_the_learned_potentials": {"cell_angstrom": [10.5, 10.5, 30.0], "elements": "O O Si O O O O Si O O O Si O O O Si O Si Si O O O O O O O Si O Si Si O O O Si O O Si O Si O Si O O O O Si O O Si O Si O O O O Si O O Si O O Si Si O O Si Si O Si Si O O O O Hf O O O O O O O O O Hf Hf O Hf Hf O O Hf O Hf O O O Hf O Hf Hf O O O O O O Hf Hf O O O Hf Hf O O Hf O Hf O O Hf O O O Hf O O O O Hf Hf O Hf O O O Hf O O O O Hf Hf Pa O O Pa Dy O Pa Pa O Dy O O O O O O O O O O Dy O O Dy", "tags": "100010011000011001001011001001101010111110011001111100111000010011110011221211122212221211122112112121212221221112121211222212211112221121112121111111111111111111111111", "positions_angstrom": [[6.433, 9.04, 10.123], [10.329, 9.98, 5.691], [3.38, 1.358, 6.394], [6.757, 5.049, 8.588], [0.849, 9.601, 10.143], [6.169, 8.656, 5.891], [4.841, 9.188, 8.073], [1.342, 2.307, 14.994], [3.68, 6.897, 12.72], [3.032, 5.545, 5.466], [8.821, 7.913, 5.767], [7.364, 7.682, 6.434], [7.902, 3.769, 6.619], [8.074, 7.06, 10.429], [0.448, 2.925, 11.182], [0.332, 0.782, 6.509], [10.494, 8.426, 7.799], [4.314, 2.047, 9.33], [10.331, 9.633, 8.888], [9.469, 2.91, 8.615], [9.154, 4.679, 10.522], [4.723, 3.605, 9.215], [4.446, 5.722, 10.489], [3.355, 1.821, 10.617], [10.488, 4.592, 6.911], [1.016, 7.548, 5.5], [10.211, 3.667, 9.914], [3.54, 8.05, 6.128], [9.413, 3.357, 7.054], [3.681, 0.623, 11.71], [9.643, 5.636, 17.575], [0.295, 0.471, 8.113], [8.331, 5.899, 12.698], [10.304, 8.426, 6.169], [4.656, 1.204, 12.813], [1.853, 0.997, 6.074], [0.912, 9.646, 11.735], [4.619, 4.457, 12.944], [1.173, 3.776, 12.426], [6.678, 4.733, 11.032], [8.916, 4.723, 13.672], [9.912, 2.078, 6.187], [6.963, 6.157, 6.131], [5.57, 0.983, 9.38], [0.906, 4.61, 9.362], [3.625, 4.202, 6.232], [1.872, 6.428, 7.631], [1.081, 8.134, 12.323], [7.733, 8.335, 9.529], [4.108, 9.851, 10.718], [5.627, 4.809, 9.806], [10.138, 10.288, 12.495], [3.558, 1.579, 8.001], [3.666, 2.724, 5.542], [10.479, 4.51, 13.231], [5.207, 9.881, 9.526], [2.269, 10.423, 12.311], [4.324, 0.111, 5.927], [2.386, 6.914, 6.148], [5.187, 4.408, 6.6], [7.48, 7.823, 8.034], [10.043, 10.473, 14.114], [4.714, 9.126, 6.472], [2.556, 3.998, 7.456], [5.694, 1.495, 15.576], [8.038, 5.622, 11.155], [3.785, 5.419, 11.995], [7.926, 3.465, 13.646], [6.7, 4.818, 6.977], [1.29, 4.928, 7.867], [2.503, 6.666, 15.512], [8.857, 9.503, 9.509], [6.379, 5.687, 24.47], [1.129, 8.441, 22.709], [1.011, 10.184, 16.823], [1.12, 5.713, 22.518], [2.881, 1.837, 20.545], [4.383, 7.191, 18.357], [7.652, 1.602, 18.647], [4.633, 8.443, 22.697], [4.631, 0.468, 22.512], [6.379, 0.437, 24.465], [0.991, 4.277, 18.819], [2.876, 5.688, 24.464], [9.882, 9.561, 23.007], [8.127, 1.724, 24.102], [1.442, 1.606, 18.425], [8.128, 6.972, 24.099], [1.146, 0.679, 20.381], [4.736, 1.815, 18.7], [2.388, 1.264, 15.748], [4.629, 1.725, 24.096], [4.628, 3.191, 22.707], [4.667, 0.54, 20.43], [6.448, 4.494, 20.895], [9.879, 8.125, 24.534], [2.743, 7.14, 20.605], [6.337, 3.094, 19.318], [6.377, 8.128, 24.521], [9.852, 8.555, 18.972], [4.628, 6.978, 24.091], [6.418, 9.807, 20.911], [6.376, 2.878, 24.531], [6.35, 1.793, 20.808], [1.125, 3.188, 22.706], [9.876, 5.684, 24.47], [8.135, 8.438, 22.709], [4.344, 0.095, 15.988], [9.874, 4.307, 22.999], [9.875, 2.876, 24.527], [2.828, 4.536, 20.694], [9.902, 4.586, 20.911], [8.192, 5.64, 20.396], [2.875, 4.309, 22.999], [8.035, 9.399, 18.762], [2.882, 8.127, 24.52], [6.236, 8.298, 18.364], [9.882, 0.435, 24.478], [7.773, 5.054, 16.594], [9.798, 6.969, 20.134], [2.876, 2.877, 24.526], [2.882, 9.56, 22.996], [8.134, 0.462, 22.521], [4.63, 5.712, 22.514], [6.759, 7.025, 19.923], [1.127, 1.724, 24.098], [2.883, 0.436, 24.463], [1.482, 6.882, 18.481], [2.843, 9.836, 20.827], [4.691, 9.51, 19.137], [8.007, 0.439, 20.363], [6.379, 4.309, 23.001], [8.125, 3.184, 22.707], [1.126, 6.974, 24.098], [9.875, 1.764, 20.11], [7.856, 4.381, 18.758], [8.126, 5.712, 22.518], [1.138, 5.777, 20.333], [1.095, 9.644, 18.988], [2.897, 9.504, 17.126], [1.124, 0.466, 22.518], [5.951, 9.663, 16.808], [6.385, 9.56, 22.996], [2.909, 8.491, 19.11], [2.52, 8.184, 13.852], [8.445, 3.036, 16.611], [0.793, 9.536, 14.796], [9.795, 2.71, 18.134], [7.616, 0.656, 16.415], [2.249, 4.84, 11.852], [2.954, 3.186, 18.783], [0.947, 5.658, 16.73], [10.404, 8.512, 17.068], [4.693, 6.001, 20.329], [0.757, 3.419, 16.065], [6.709, 6.754, 17.105], [1.938, 2.907, 13.595], [9.816, 0.762, 17.25], [9.049, 5.459, 15.123], [4.874, 4.446, 18.726], [2.906, 4.508, 17.045], [6.045, 4.478, 15.762], [8.613, 10.248, 14.754], [0.036, 1.459, 14.552], [4.582, 5.815, 16.593], [9.811, 9.808, 20.788], [4.109, 9.289, 14.558], [5.813, 2.962, 13.854]]}, "structure_after_r2SCAN": {"cell_angstrom": [10.5, 10.5, 30.0], "elements": "O O Si O O O O Si O O O Si O O O Si O Si Si O O O O O O O Si O Si Si O O O Si O O Si O Si O Si O O O O Si O O Si O Si O O O O Si O O Si O O Si Si O O Si Si O Si Si O O O O Hf O O O O O O O O O Hf Hf O Hf Hf O O Hf O Hf O O O Hf O Hf Hf O O O O O O Hf Hf O O O Hf Hf O O Hf O Hf O O Hf O O O Hf O O O O Hf Hf O Hf O O O Hf O O O O Hf Hf Pa O O Pa Dy O Pa Pa O Dy O O O O O O O O O O Dy O O Dy", "tags": "100010011000011001001011001001101010111110011001111100111000010011110011221211122212221211122112112121212221221112121211222212211112221121112121111111111111111111111111", "positions_angstrom": [[6.421, 9.04, 10.128], [10.329, 9.98, 5.691], [3.38, 1.358, 6.394], [6.757, 5.049, 8.588], [0.961, 9.403, 9.998], [6.169, 8.656, 5.891], [4.841, 9.188, 8.073], [1.154, 1.789, 14.879], [3.738, 6.276, 13.343], [3.032, 5.545, 5.466], [8.821, 7.913, 5.767], [7.364, 7.682, 6.434], [7.902, 3.769, 6.619], [8.091, 7.096, 10.489], [0.37, 2.799, 11.145], [0.332, 0.782, 6.509], [10.494, 8.426, 7.799], [4.315, 2.042, 9.324], [10.331, 9.633, 8.888], [9.469, 2.91, 8.615], [9.21, 4.705, 10.532], [4.723, 3.605, 9.215], [4.417, 5.553, 10.733], [3.361, 1.824, 10.61], [10.488, 4.592, 6.911], [1.016, 7.548, 5.5], [10.214, 3.648, 9.898], [3.54, 8.05, 6.128], [9.413, 3.357, 7.054], [3.593, 0.511, 11.59], [8.789, 5.465, 17.69], [0.295, 0.471, 8.113], [8.355, 5.754, 12.744], [10.304, 8.426, 6.169], [4.7, 0.861, 12.657], [1.853, 0.997, 6.074], [1.096, 9.428, 11.581], [4.594, 3.881, 12.933], [1.096, 3.507, 12.45], [6.727, 4.75, 11.026], [8.789, 4.434, 13.59], [9.912, 2.078, 6.187], [6.963, 6.157, 6.131], [5.566, 0.971, 9.402], [0.94, 4.562, 9.369], [3.625, 4.202, 6.232], [1.872, 6.428, 7.631], [1.542, 7.973, 12.168], [7.733, 8.346, 9.533], [3.983, 9.777, 10.567], [5.622, 4.787, 9.852], [10.128, 9.8, 12.169], [3.558, 1.579, 8.001], [3.666, 2.724, 5.542], [10.378, 4.201, 13.3], [5.193, 9.865, 9.506], [2.132, 10.542, 12.159], [4.324, 0.111, 5.927], [2.386, 6.914, 6.148], [5.187, 4.408, 6.6], [7.48, 7.823, 8.034], [9.82, 9.961, 13.733], [4.714, 9.126, 6.472], [2.556, 3.998, 7.456], [5.44, 0.699, 15.488], [8.078, 5.633, 11.155], [3.786, 5.047, 12.197], [7.78, 3.216, 13.544], [6.7, 4.818, 6.977], [1.29, 4.928, 7.867], [1.764, 5.922, 15.359], [8.858, 9.516, 9.511], [5.787, 4.429, 23.987], [0.537, 7.183, 22.227], [0.333, 9.172, 16.555], [0.529, 4.455, 22.035], [2.315, 0.672, 19.981], [3.821, 6.164, 17.968], [7.151, 0.544, 18.187], [4.041, 7.185, 22.215], [4.04, -0.79, 22.03], [5.787, -0.821, 23.983], [0.324, 3.4, 18.299], [2.285, 4.43, 23.981], [9.29, 8.303, 22.524], [7.535, 0.466, 23.62], [0.701, 0.656, 18.1], [7.536, 5.715, 23.617], [0.55, -0.434, 19.962], [4.112, 0.712, 18.066], [2.27, 1.045, 15.865], [4.037, 0.468, 23.614], [4.036, 1.933, 22.224], [4.012, -0.53, 19.963], [5.916, 3.309, 20.417], [9.287, 6.868, 24.052], [2.245, 6.0, 20.175], [5.742, 1.982, 18.819], [5.785, 6.87, 24.039], [9.319, 7.187, 18.598], [4.037, 5.72, 23.608], [5.784, 8.557, 20.313], [5.785, 1.62, 24.048], [5.72, 0.6, 20.261], [0.533, 1.93, 22.224], [9.284, 4.426, 23.987], [7.543, 7.18, 22.226], [4.01, -0.458, 16.157], [9.282, 3.05, 22.517], [9.284, 1.618, 24.044], [2.197, 3.353, 20.188], [9.297, 3.303, 20.38], [7.702, 4.571, 19.928], [2.283, 3.051, 22.517], [7.562, 8.254, 18.328], [2.29, 6.869, 24.038], [5.652, 7.358, 18.091], [9.29, -0.823, 23.996], [7.3, 4.314, 16.394], [9.345, 5.887, 20.182], [2.284, 1.619, 24.044], [2.29, 8.302, 22.513], [7.542, -0.796, 22.039], [4.038, 4.455, 22.031], [6.199, 5.876, 19.476], [0.535, 0.466, 23.616], [2.291, -0.822, 23.981], [0.787, 6.01, 18.254], [2.283, 8.652, 20.393], [3.979, 8.614, 18.494], [7.458, -0.775, 19.88], [5.787, 3.051, 22.518], [7.533, 1.926, 22.224], [0.534, 5.717, 23.616], [9.225, 0.525, 19.789], [7.272, 3.311, 18.312], [7.534, 4.454, 22.035], [0.572, 4.66, 19.973], [0.496, 8.544, 18.585], [2.273, 8.533, 16.501], [0.532, -0.792, 22.035], [5.535, 8.738, 16.528], [5.793, 8.302, 22.513], [2.32, 7.389, 18.713], [2.319, 7.684, 14.102], [8.19, 2.349, 16.265], [0.361, 8.883, 14.521], [9.129, 1.703, 17.924], [7.202, -0.475, 15.979], [2.204, 4.596, 12.01], [2.31, 2.192, 18.136], [0.228, 4.909, 16.468], [9.847, 7.502, 16.621], [4.152, 4.831, 19.868], [0.297, 2.805, 15.84], [6.072, 5.949, 16.668], [1.785, 2.532, 13.578], [9.24, -0.136, 16.805], [8.829, 4.959, 15.162], [4.243, 3.262, 18.355], [2.37, 3.871, 16.817], [5.587, 3.564, 15.681], [8.301, 9.809, 14.15], [-0.004, 0.823, 14.328], [4.035, 5.018, 16.006], [9.226, 8.557, 20.343], [3.675, 9.111, 14.391], [5.774, 2.342, 13.787]]}, "notes_on_the_results": {"known_limit": "Where our DFT code holds a lanthanide's 4f shell in the core, it uses pslibrary's PAW files with an added f projector. That projector was set by agreement with VASP, so a repeat in VASP isn't wholly independent. "}, "run_times": ["melt and quench of 2 cells with the learned potential PET-MAD, 64 runs (168 atoms): 2,068 to 5,717 s each on 4 vCPUs (AMD EPYC, Intel Xeon).", "r²SCAN relaxation in our DFT code, 128 runs (168 atoms): 324 to 1,745 s each on 16 vCPUs (AMD EPYC, Intel Xeon).", "HSE06 single point in our DFT code, 4 runs (168 atoms): 558 to 1,203 s each on 16 vCPUs (AMD EPYC, Intel Xeon)."]}